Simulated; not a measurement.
{"formula": "Cs2MgCl4", "space_group": "Pnma", "property": "phonon spectrum", "method": {"name": "harmonic phonons by finite displacements in r²SCAN+rVV10", "program": "The DFT code for the forces and phonopy 4.13 for the interpolation, with our own scripts for the force constants and sums", "known_error": "In our tests of r²SCAN on insulators without moments, the highest optical frequency at Γ, without any longitudinal shift, was typically 1.3% from the measured one (91 crystals) and the entropy at 298 K 1.2% (62), with nine in ten within about 6 and 4%, but one soft polar mode was 30% too low."}, "notes": ["The force constants are from frozen waves at 8 distinct wavevectors, on a superlattice that is at least 14 Å across.", "The LO–TO splitting is from Born charges and ε∞ found by perturbation theory with r²SCAN.", "The optical frequencies at Γ are without the shift of the longitudinal modes.", "The sums over the modes are given whether or not the crystal survives to each temperature, and leave out anharmonicity and thermal expansion.", "An instability between the calculated wavevectors could be missed, as could a weak one to a uniform strain.", "The Debye temperature is that of a Debye spectrum with the same mean frequency, and can lie far from the usual one, which rests on the sound waves.", "The dispersion's lines are in the reciprocal axes of the conventional cell, and run from Γ up to the wave that doubles the primitive cell. A point with * is interpolated, which is least sure for the lowest branches, and can make a real mode imaginary. At ζ = 0 the longitudinal modes have their shift for that direction.", "Wavevectors q are in the reciprocal axes of the conventional cell.", "The remaining notes are on the crystal's structure and ground state.", "A real form can lie above another if it is made at high pressure or temperature. DFT can also misrank two forms, as r²SCAN puts rutile above anatase, and hcp Co above bcc.", "The gap of a halide in r²SCAN+rVV10 is typically 25 to 35% too narrow, by our tests."], "caution": "The crystal's structure or ground state is in some doubt; see the notes after the results.", "values": {"has_imaginary_modes": false, "highest_frequency_cm-1": 409, "optical_frequencies_at_gamma_cm-1": [22, 23, 24, 26, 27, 27, 28, 28, 35, 36, 37, 38, 41, 44, 44, 47, 48, 49, 49, 52, 54, 55, 56, 58, 60, 62, 64, 66, 70, 70, 72, 74, 76, 77, 77, 77, 78, 82, 85, 86, 87, 94, 96, 96, 100, 103, 104, 106, 110, 113, 114, 114, 120, 139, 140, 141, 142, 142, 142, 143, 147, 150, 152, 154, 156, 272, 272, 273, 274, 372, 377, 378, 383, 384, 384, 384, 384, 390, 391, 396, 398], "highest_longitudinal_frequency_at_gamma_cm-1": 409, "frequencies_at_zone_boundary_cm-1": {"q = (0, 0, 1/2)": [15, 15, 18, 18, 23, 23, 26, 26, 29, 29, 34, 34, 39, 39, 42, 42, 44, 44, 46, 46, 46, 46, 52, 52, 56, 56, 57, 57, 65, 65, 67, 67, 73, 73, 73, 73, 77, 77, 78, 78, 80, 80, 93, 93, 96, 96, 104, 104, 104, 104, 108, 108, 113, 113, 118, 118, 140, 140, 142, 142, 143, 143, 144, 144, 150, 150, 156, 156, 272, 272, 273, 273, 374, 374, 384, 384, 384, 384, 386, 386, 394, 394, 399, 399], "q = (0, 1/2, 0)": [20, 20, 24, 24, 32, 32, 34, 34, 38, 38, 39, 39, 44, 44, 45, 45, 46, 46, 49, 49, 52, 52, 55, 55, 56, 56, 58, 58, 63, 63, 66, 66, 74, 74, 77, 77, 81, 81, 83, 83, 89, 89, 90, 90, 95, 95, 96, 96, 108, 108, 112, 112, 114, 114, 115, 115, 137, 137, 139, 139, 145, 145, 148, 148, 150, 150, 154, 154, 270, 270, 270, 270, 373, 373, 374, 374, 388, 388, 389, 389, 393, 393, 404, 404], "q = (0, 1/2, 1/2)": [21, 21, 22, 22, 31, 31, 36, 36, 37, 37, 41, 41, 43, 43, 44, 44, 46, 46, 47, 47, 54, 54, 57, 57, 58, 58, 60, 60, 61, 61, 64, 64, 69, 69, 76, 76, 82, 82, 87, 87, 88, 88, 90, 90, 96, 96, 98, 98, 107, 107, 111, 111, 114, 114, 116, 116, 135, 135, 141, 141, 145, 145, 148, 148, 152, 152, 154, 154, 270, 270, 270, 270, 372, 372, 374, 374, 387, 387, 389, 389, 393, 393, 404, 404], "q = (1/2, 0, 0)": [22, 22, 22, 22, 26, 26, 29, 29, 31, 31, 39, 39, 41, 41, 44, 44, 44, 44, 46, 46, 50, 50, 54, 54, 57, 57, 59, 59, 63, 63, 65, 65, 66, 66, 74, 74, 78, 78, 78, 78, 79, 79, 87, 87, 92, 92, 104, 104, 107, 107, 108, 108, 114, 114, 119, 119, 140, 140, 141, 141, 142, 142, 142, 142, 151, 151, 157, 157, 272, 272, 275, 275, 373, 373, 384, 384, 384, 384, 384, 384, 395, 395, 404, 404], "q = (1/2, 0, 1/2)": [22, 22, 23, 23, 27, 27, 28, 28, 34, 34, 38, 38, 39, 39, 42, 42, 43, 43, 46, 46, 53, 53, 54, 54, 59, 59, 59, 59, 61, 61, 65, 65, 68, 68, 74, 74, 76, 76, 78, 78, 84, 84, 84, 84, 94, 94, 100, 100, 104, 104, 107, 107, 118, 118, 118, 118, 140, 140, 142, 142, 142, 142, 142, 142, 153, 153, 155, 155, 272, 272, 275, 275, 374, 374, 383, 383, 384, 384, 384, 384, 396, 396, 401, 401], "q = (1/2, 1/2, 1/2)": [24, 24, 24, 24, 38, 38, 38, 38, 40, 40, 40, 40, 45, 45, 45, 45, 50, 50, 50, 50, 56, 56, 56, 56, 58, 58, 58, 58, 62, 62, 62, 62, 71, 71, 71, 71, 83, 83, 83, 83, 90, 90, 90, 90, 94, 94, 94, 94, 111, 111, 111, 111, 116, 116, 116, 116, 139, 139, 139, 139, 143, 143, 143, 143, 152, 152, 152, 152, 271, 271, 271, 271, 373, 373, 373, 373, 387, 387, 387, 387, 400, 400, 400, 400], "q = (1/2, 1/2, 0)": [25, 25, 25, 25, 38, 38, 38, 38, 40, 40, 40, 40, 44, 44, 44, 44, 52, 52, 52, 52, 54, 54, 54, 54, 58, 58, 58, 58, 64, 64, 64, 64, 71, 71, 71, 71, 81, 81, 81, 81, 90, 90, 90, 90, 95, 95, 95, 95, 110, 110, 110, 110, 116, 116, 116, 116, 138, 138, 138, 138, 143, 143, 143, 143, 152, 152, 152, 152, 271, 271, 271, 271, 374, 374, 374, 374, 388, 388, 388, 388, 400, 400, 400, 400]}, "dispersion_cm-1": {"(ζ, 0, 0)": {"ζ = 0": [0, 0, 0, 22, 23, 24, 26, 27, 28, 28, 29, 35, 36, 37, 38, 41, 44, 44, 47, 48, 49, 49, 52, 54, 55, 56, 60, 61, 62, 64, 66, 70, 70, 72, 74, 76, 77, 77, 78, 78, 82, 85, 86, 87, 94, 96, 96, 103, 104, 106, 110, 112, 114, 114, 118, 120, 139, 140, 141, 142, 142, 143, 143, 147, 150, 154, 156, 161, 272, 272, 273, 273, 372, 377, 378, 384, 384, 384, 384, 390, 391, 396, 396, 409], "ζ = 1/4*": [12, 12, 23, 24, 25, 27, 27, 28, 29, 31, 34, 35, 38, 39, 40, 41, 43, 46, 46, 48, 48, 48, 53, 54, 55, 55, 60, 61, 63, 64, 66, 66, 68, 72, 72, 76, 77, 78, 78, 78, 80, 82, 86, 88, 92, 95, 101, 103, 104, 106, 109, 112, 114, 115, 116, 120, 139, 140, 141, 142, 142, 143, 143, 144, 152, 152, 155, 160, 272, 272, 274, 274, 372, 375, 380, 384, 384, 384, 384, 389, 393, 395, 398, 408], "ζ = 1/2": [22, 22, 22, 22, 26, 26, 29, 29, 31, 31, 39, 39, 41, 41, 44, 44, 44, 44, 46, 46, 50, 50, 54, 54, 57, 57, 59, 59, 63, 63, 65, 65, 66, 66, 74, 74, 78, 78, 78, 78, 79, 79, 87, 87, 92, 92, 104, 104, 107, 107, 108, 108, 114, 114, 119, 119, 140, 140, 141, 141, 142, 142, 142, 142, 151, 151, 157, 157, 272, 272, 275, 275, 373, 373, 384, 384, 384, 384, 384, 384, 395, 395, 404, 404]}, "(0, ζ, 0)": {"ζ = 0": [0, 0, 0, 22, 23, 24, 26, 27, 27, 28, 33, 35, 36, 37, 38, 41, 44, 44, 47, 48, 49, 49, 52, 54, 55, 56, 59, 62, 64, 66, 67, 70, 70, 72, 74, 76, 77, 77, 78, 82, 85, 86, 87, 93, 94, 96, 96, 100, 103, 106, 108, 110, 113, 114, 114, 120, 139, 140, 142, 142, 142, 143, 147, 147, 150, 152, 154, 156, 272, 272, 273, 273, 372, 377, 378, 383, 384, 384, 384, 390, 391, 396, 398, 407], "ζ = 1/4*": [14, 17, 23, 24, 24, 28, 30, 33, 34, 35, 38, 39, 40, 40, 42, 43, 44, 47, 48, 49, 50, 51, 51, 53, 54, 55, 58, 60, 63, 64, 66, 71, 73, 74, 74, 77, 80, 81, 82, 82, 83, 85, 86, 92, 94, 96, 96, 98, 106, 107, 111, 111, 113, 114, 116, 118, 138, 139, 141, 141, 146, 146, 148, 148, 149, 150, 153, 154, 271, 271, 271, 272, 372, 375, 376, 378, 386, 388, 388, 389, 392, 393, 399, 407], "ζ = 1/2": [20, 20, 24, 24, 32, 32, 34, 34, 38, 38, 39, 39, 44, 44, 45, 45, 46, 46, 49, 49, 52, 52, 55, 55, 56, 56, 58, 58, 63, 63, 66, 66, 74, 74, 77, 77, 81, 81, 83, 83, 89, 89, 90, 90, 95, 95, 96, 96, 108, 108, 112, 112, 114, 114, 115, 115, 137, 137, 139, 139, 145, 145, 148, 148, 150, 150, 154, 154, 270, 270, 270, 270, 373, 373, 374, 374, 388, 388, 389, 389, 393, 393, 404, 404]}, "(0, 0, ζ)": {"ζ = 0": [0, 0, 0, 22, 23, 24, 26, 27, 27, 28, 30, 35, 37, 38, 41, 43, 44, 44, 47, 48, 49, 49, 52, 54, 55, 56, 59, 60, 62, 64, 66, 70, 71, 72, 76, 76, 77, 77, 77, 78, 82, 85, 87, 91, 96, 96, 100, 103, 104, 106, 110, 111, 113, 114, 114, 120, 139, 140, 141, 142, 142, 143, 147, 147, 150, 152, 154, 156, 272, 272, 273, 274, 372, 378, 383, 384, 384, 384, 384, 389, 390, 396, 398, 400], "ζ = 1/4*": [8, 10, 16, 21, 22, 24, 25, 27, 27, 29, 30, 36, 36, 40, 41, 42, 42, 44, 46, 48, 48, 51, 52, 54, 54, 56, 56, 58, 64, 64, 66, 69, 72, 73, 75, 75, 76, 77, 78, 78, 82, 83, 91, 92, 96, 96, 100, 103, 104, 107, 109, 109, 113, 114, 116, 119, 139, 140, 141, 142, 142, 143, 146, 146, 150, 151, 155, 156, 272, 272, 273, 273, 373, 376, 384, 384, 384, 384, 385, 388, 392, 396, 398, 400], "ζ = 1/2": [15, 15, 18, 18, 23, 23, 26, 26, 29, 29, 34, 34, 39, 39, 42, 42, 44, 44, 46, 46, 46, 46, 52, 52, 56, 56, 57, 57, 65, 65, 67, 67, 73, 73, 73, 73, 77, 77, 78, 78, 80, 80, 93, 93, 96, 96, 104, 104, 104, 104, 108, 108, 113, 113, 118, 118, 140, 140, 142, 142, 143, 143, 144, 144, 150, 150, 156, 156, 272, 272, 273, 273, 374, 374, 384, 384, 384, 384, 386, 386, 394, 394, 399, 399]}}, "density_of_states": {"bin_width_cm-1": 25, "percent_of_modes": [4, 20, 18, 15, 10, 10, 4, 0, 0, 0, 5, 0, 0, 0, 3, 10, 2]}, "mean_frequency_cm-1": 133, "mean_frequency_by_element_cm-1": {"Cs": 52, "Mg": 296, "Cl": 132}, "debye_temperature_of_the_mean_frequency_K": 254, "widest_gap_cm-1": 109, "branch_groups": [{"branches": 56, "range_cm-1": [0, 120], "kinetic_energy_percent": {"Cl": 54, "Cs": 42}}, {"branches": 12, "range_cm-1": [135, 161], "kinetic_energy_percent": {"Cl": 80, "Mg": 17}}, {"branches": 4, "range_cm-1": [270, 275], "kinetic_energy_percent": {"Cl": 99}}, {"branches": 12, "range_cm-1": [372, 409], "kinetic_energy_percent": {"Mg": 67, "Cl": 33}}], "zero_point_energy_meV_per_atom": 24.6, "vibrational_free_energy_meV_per_atom": {"50 K": 22, "100 K": 14, "200 K": -17, "298 K": -59, "600 K": -230, "1000 K": -516}, "vibrational_entropy_J_per_K_mol_atoms": {"50 K": 10.7, "100 K": 21.9, "200 K": 36.2, "298 K": 45.3, "600 K": 62.3, "1000 K": 74.9}, "isochoric_heat_capacity_J_per_K_mol_atoms": {"50 K": 13.3, "100 K": 18.6, "200 K": 22.3, "298 K": 23.6, "600 K": 24.6, "1000 K": 24.8}, "isochoric_specific_heat_at_298_K_J_per_g_K": 0.383, "mean_on_site_force_constant_N_per_m": {"Cs": 26, "Mg": 150, "Cl": 56}, "rms_displacement_along_one_axis_at_298_K_Å": {"Cs": 0.195, "Mg": 0.153, "Cl": 0.213}, "rms_displacement_along_one_axis_at_0_K_Å": {"Cs": 0.055, "Mg": 0.062, "Cl": 0.075}, "rms_displacement_by_axis_at_298_K_Å": {"Cs": {"a": 0.164, "b": 0.192, "c": 0.224}, "Mg": {"a": 0.148, "b": 0.157, "c": 0.153}, "Cl": {"a": 0.184, "b": 0.22, "c": 0.23}}}, "structure": {"cell": {"a": 9.783, "b": 7.346, "c": 12.96}, "sites": [["Cs", "4c", 0.0234, 0.25, 0.1749], ["Cs", "4c", 0.3628, 0.25, 0.9046], ["Mg", "4c", 0.2673, 0.25, 0.5776], ["Cl", "4c", 0.0032, 0.25, 0.9015], ["Cl", "4c", 0.1881, 0.25, 0.4087], ["Cl", "8d", 0.1722, -0.0049, 0.6534]], "relaxed_in": "r²SCAN+rVV10", "starting_structure": "a measured one from the Crystallography Open Database"}, "ground_state": {"method": "r²SCAN+rVV10", "program": "dft", "energy_above_hull_meV_per_atom": 30, "magnetic_order": "none"}, "notes_on_the_results": {"notes": ["The zone's boundary is listed only where a wave doubles the cell. The softest mode there has 57% of its kinetic energy on Cs and 37% on Cl, and moves the atoms mostly along b. Cl moves furthest.", "The remaining notes are on the crystal's structure and ground state.", "Another structure of this formula, one built by analogy with a form of Cs₂CaCl₄, in space group I4/mmm, lies 28 meV per atom below the crystal."]}, "run_times": {"this_property": ["r²SCAN+rVV10 single point (28 atoms, 16 k-points): 37 s on 4 vCPUs (AMD EPYC).", "r²SCAN+rVV10 single point, 109 runs: from 12 s (28 atoms, 16 k-points) to 51 s (56 atoms, 8 k-points) on 16 vCPUs, summing to 44 min.", "r²SCAN DFPT permittivity and Born charges with their ground state (28 atoms, 12 k-points, further k-points of its own for the field's response): 33 s on 16 vCPUs (AMD EPYC).", "phonopy, phonon spectrum and thermal properties from given force constants (28 atoms): 4 s on 4 vCPUs (AMD EPYC).", "phonopy, phonon density of states from given force constants (28 atoms): 2 s on 4 vCPUs (AMD EPYC).", "phonopy, phonon dispersion from given force constants (28 atoms): 2 s on 4 vCPUs (AMD EPYC).", "Together these used 12 vCPU-hours."]}}